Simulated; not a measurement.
{"series": "Core levels of the products of the adsorption of compounds of Al on bare β-Si₃N₄(0001)", "what_changes": "the ligands", "about": "These values are gathered from the members' own records, and the series may have further members that aren't given here. A pair of members is compared in the methods that have both. The methods disagree on it if two put it in opposite orders, each by more than any stated margin, and it's otherwise too close to tell if one is within that margin. Signs are counted likewise. A percentage is null where the mean size is within the margin. Agreement between methods doesn't show that they're right.", "quantities": [{"quantity": "Al 2p3/2 binding energy from the clean face's vacuum level, in eV", "methods_and_checks": ["Plane-wave PAW DFT in VASP 6.6.1, as the difference of total energies with and without a core hole, corrected on a surface for the hole's periodic images. Each functional takes the same structure, which r²SCAN+rVV10 in our DFT code relaxed, mostly from a learned potential's proposal. Each element's binding energies are tied to one measured line, so the functionals' agreement on their size shows little, and it's their changes between members that test them. The runs have a frozen core, and on our test molecules r²SCAN's 2p shifts of Al, Si, P and S were on average 6 to 7% larger than all-electron PySCF's, by up to 0.6 eV, and some metals' were off by as large a share or more. A small shift whose initial- and final-state parts nearly cancel can be off by a larger one. A member with unlike atoms of an element gives the sort that its note names. Unless the quantity names an element, that atom can be of another element from one member to the next, as the one that binds comes first. Outside metals each face has its own zero, its vacuum level, so a change of binding energy between faces includes that of their potentials, and spectra wouldn't show it as it stands. Members can differ in their site and coverage, and their own records have the known errors."], "members": [{"member": "AlCl3", "note": "2p3/2 of Al, bonded to 3 N of the surface; its sort is unchecked against measurements", "r²SCAN": 80.71, "HSE06": 80.69, "PBEsol": 80.48}, {"member": "AlMe2Cl", "note": "2p3/2 of Al, bonded to 3 N of the surface; its sort is unchecked against measurements", "r²SCAN": 80.42, "HSE06": 80.39, "PBEsol": 80.23}, {"member": "AlMe3", "note": "2p3/2 of Al, bonded to 3 N of the surface; its sort is unchecked against measurements", "r²SCAN": 80.32, "HSE06": 80.29, "PBEsol": 80.14}, {"member": "AlMe2(OiPr)", "note": "2p3/2 of Al, bonded to 3 N of the surface; its own record has a doubt; its sort is unchecked against measurements", "r²SCAN": 80.4, "HSE06": 80.37, "PBEsol": 80.21}, {"member": "AlEt3", "note": "2p3/2 of Al, bonded to 3 N of the surface; its sort is unchecked against measurements", "r²SCAN": 80.29, "HSE06": 80.26, "PBEsol": 80.09}], "agreement": {"margin": 0.1, "all methods": {"on_each_member's_sign": {"agree": 5, "disagree": 0}, "on_each_pair's_order": {"agree": 6, "disagree": 0, "too_close_to_tell": 4}}, "HSE06 against r²SCAN": {"on_each_member's_sign": {"agree": 5, "disagree": 0}, "on_each_pair's_order": {"agree": 6, "disagree": 0, "too_close_to_tell": 4}, "mean_difference": -0.028, "mean_absolute_difference_as_percent_of_the_mean_size": 0.0, "mean_absolute_difference_in_changes_between_members_as_percent_of_their_mean_size": 2.1}, "PBEsol against r²SCAN": {"on_each_member's_sign": {"agree": 5, "disagree": 0}, "on_each_pair's_order": {"agree": 6, "disagree": 0, "too_close_to_tell": 4}, "mean_difference": -0.198, "mean_absolute_difference_as_percent_of_the_mean_size": 0.2, "mean_absolute_difference_in_changes_between_members_as_percent_of_their_mean_size": 11.7}}}, {"quantity": "shift of the named atom's line from the free molecule's, in eV", "methods_and_checks": ["Plane-wave PAW DFT in VASP 6.6.1, as the difference of total energies with and without a core hole, corrected on a surface for the hole's periodic images. Each functional takes the same structure, which r²SCAN+rVV10 in our DFT code relaxed, mostly from a learned potential's proposal. Each element's binding energies are tied to one measured line, so the functionals' agreement on their size shows little, and it's their changes between members that test them. The runs have a frozen core, and on our test molecules r²SCAN's 2p shifts of Al, Si, P and S were on average 6 to 7% larger than all-electron PySCF's, by up to 0.6 eV, and some metals' were off by as large a share or more. A small shift whose initial- and final-state parts nearly cancel can be off by a larger one. A member with unlike atoms of an element gives the sort that its note names. Unless the quantity names an element, that atom can be of another element from one member to the next, as the one that binds comes first. Outside metals each face has its own zero, its vacuum level, so a change of binding energy between faces includes that of their potentials, and spectra wouldn't show it as it stands. Members can differ in their site and coverage, and their own records have the known errors."], "members": [{"member": "AlCl3", "note": "2p3/2 of Al, bonded to 3 N of the surface; counted from free AlCl3's Al bonded to 3 Cl; its sort is unchecked against measurements", "r²SCAN": -1.93, "HSE06": -1.95, "PBEsol": -1.93}, {"member": "AlMe2Cl", "note": "2p3/2 of Al, bonded to 3 N of the surface; counted from free AlMe2Cl's Al bonded to 2 C and Cl; its sort is unchecked against measurements", "r²SCAN": -0.04, "HSE06": -0.05, "PBEsol": -0.14}, {"member": "AlMe3", "note": "2p3/2 of Al, bonded to 3 N of the surface; counted from free AlMe3's Al bonded to 3 C; its sort is unchecked against measurements", "r²SCAN": 0.98, "HSE06": 0.99, "PBEsol": 0.83}, {"member": "AlMe2(OiPr)", "note": "2p3/2 of Al, bonded to 3 N of the surface; counted from free AlMe2(OiPr)'s Al bonded to O and 2 C; its own record has a doubt; its sort is unchecked against measurements", "r²SCAN": 0.96, "HSE06": 0.94, "PBEsol": 0.84}, {"member": "AlEt3", "note": "2p3/2 of Al, bonded to 3 N of the surface; counted from free AlEt3's Al bonded to 3 C; its sort is unchecked against measurements", "r²SCAN": 1.38, "HSE06": 1.38, "PBEsol": 1.21}], "agreement": {"margin": 0.1, "all methods": {"on_each_member's_sign": {"agree": 4, "disagree": 0, "too_close_to_tell": 1}, "on_each_pair's_order": {"agree": 9, "disagree": 0, "too_close_to_tell": 1}}, "HSE06 against r²SCAN": {"on_each_member's_sign": {"agree": 4, "disagree": 0, "too_close_to_tell": 1}, "on_each_pair's_order": {"agree": 9, "disagree": 0, "too_close_to_tell": 1}, "mean_difference": -0.008, "mean_absolute_difference_as_percent_of_the_mean_size": 1.1, "mean_absolute_difference_in_changes_between_members_as_percent_of_their_mean_size": 1.0}, "PBEsol against r²SCAN": {"on_each_member's_sign": {"agree": 4, "disagree": 0, "too_close_to_tell": 1}, "on_each_pair's_order": {"agree": 9, "disagree": 0, "too_close_to_tell": 1}, "mean_difference": -0.108, "mean_absolute_difference_as_percent_of_the_mean_size": 10.2, "mean_absolute_difference_in_changes_between_members_as_percent_of_their_mean_size": 5.1}}}, {"quantity": "Cl 2p3/2 binding energy from the clean face's vacuum level, in eV", "methods_and_checks": ["Plane-wave PAW DFT in VASP 6.6.1, as the difference of total energies with and without a core hole, corrected on a surface for the hole's periodic images. Each functional takes the same structure, which r²SCAN+rVV10 in our DFT code relaxed, mostly from a learned potential's proposal. Each element's binding energies are tied to one measured line, so the functionals' agreement on their size shows little, and it's their changes between members that test them. The runs have a frozen core, and on our test molecules r²SCAN's 2p shifts of Al, Si, P and S were on average 6 to 7% larger than all-electron PySCF's, by up to 0.6 eV, and some metals' were off by as large a share or more. A small shift whose initial- and final-state parts nearly cancel can be off by a larger one. A member with unlike atoms of an element gives the sort that its note names. Unless the quantity names an element, that atom can be of another element from one member to the next, as the one that binds comes first. Outside metals each face has its own zero, its vacuum level, so a change of binding energy between faces includes that of their potentials, and spectra wouldn't show it as it stands. Members can differ in their site and coverage, and their own records have the known errors."], "members": [{"member": "AlCl3", "note": "2p3/2 of Cl, bonded to Si of the surface; its sort is unchecked against measurements", "r²SCAN": 205.11, "HSE06": 205.07, "PBEsol": 205.11}, {"member": "AlMe2Cl", "note": "2p3/2 of Cl, bonded to Si of the surface; its sort is unchecked against measurements", "r²SCAN": 205.07, "HSE06": 205.05, "PBEsol": 205.08}], "agreement": {"margin": 0.1, "all methods": {"on_each_member's_sign": {"agree": 2, "disagree": 0}, "on_each_pair's_order": {"agree": 0, "disagree": 0, "too_close_to_tell": 1}}, "HSE06 against r²SCAN": {"on_each_member's_sign": {"agree": 2, "disagree": 0}, "on_each_pair's_order": {"agree": 0, "disagree": 0, "too_close_to_tell": 1}, "mean_difference": -0.03, "mean_absolute_difference_as_percent_of_the_mean_size": 0.0, "mean_absolute_difference_in_changes_between_members_as_percent_of_their_mean_size": null}, "PBEsol against r²SCAN": {"on_each_member's_sign": {"agree": 2, "disagree": 0}, "on_each_pair's_order": {"agree": 0, "disagree": 0, "too_close_to_tell": 1}, "mean_difference": 0.005, "mean_absolute_difference_as_percent_of_the_mean_size": 0.0, "mean_absolute_difference_in_changes_between_members_as_percent_of_their_mean_size": null}}}, {"quantity": "shift from the substrate's own line, of a surface atom that the species has changed, in eV", "methods_and_checks": ["Plane-wave PAW DFT in VASP 6.6.1, as the difference of total energies with and without a core hole, corrected on a surface for the hole's periodic images. Each functional takes the same structure, which r²SCAN+rVV10 in our DFT code relaxed, mostly from a learned potential's proposal. Each element's binding energies are tied to one measured line, so the functionals' agreement on their size shows little, and it's their changes between members that test them. The runs have a frozen core, and on our test molecules r²SCAN's 2p shifts of Al, Si, P and S were on average 6 to 7% larger than all-electron PySCF's, by up to 0.6 eV, and some metals' were off by as large a share or more. A small shift whose initial- and final-state parts nearly cancel can be off by a larger one. A member with unlike atoms of an element gives the sort that its note names. Unless the quantity names an element, that atom can be of another element from one member to the next, as the one that binds comes first. Outside metals each face has its own zero, its vacuum level, so a change of binding energy between faces includes that of their potentials, and spectra wouldn't show it as it stands. Members can differ in their site and coverage, and their own records have the known errors."], "members": [{"member": "AlCl3", "note": "2p3/2 of surface Si bonded to 3 N, and to Cl of the species; its sort is unchecked against measurements", "r²SCAN": 0.93, "HSE06": 0.96, "PBEsol": 0.89}, {"member": "AlMe2Cl", "note": "2p3/2 of surface Si bonded to 3 N, and to C of the species; its sort is unchecked against measurements", "r²SCAN": 0.14, "HSE06": 0.16, "PBEsol": 0.16}, {"member": "AlMe3", "note": "2p3/2 of surface Si bonded to 3 N, and to C of the species; its sort is unchecked against measurements", "r²SCAN": 0.19, "HSE06": 0.22, "PBEsol": 0.21}, {"member": "AlMe2(OiPr)", "note": "2p3/2 of surface Si bonded to 3 N, and to O of the species; its own record has a doubt; its sort is unchecked against measurements", "r²SCAN": 0.74, "HSE06": 0.77, "PBEsol": 0.71}, {"member": "AlEt3", "note": "2p3/2 of surface Si bonded to 3 N, and to C of the species; its sort is unchecked against measurements", "r²SCAN": 0.15, "HSE06": 0.18, "PBEsol": 0.17}], "agreement": {"margin": 0.1, "all methods": {"on_each_member's_sign": {"agree": 5, "disagree": 0}, "on_each_pair's_order": {"agree": 7, "disagree": 0, "too_close_to_tell": 3}}, "HSE06 against r²SCAN": {"on_each_member's_sign": {"agree": 5, "disagree": 0}, "on_each_pair's_order": {"agree": 7, "disagree": 0, "too_close_to_tell": 3}, "mean_difference": 0.028, "mean_absolute_difference_as_percent_of_the_mean_size": 6.5, "mean_absolute_difference_in_changes_between_members_as_percent_of_their_mean_size": 0.9}, "PBEsol against r²SCAN": {"on_each_member's_sign": {"agree": 5, "disagree": 0}, "on_each_pair's_order": {"agree": 7, "disagree": 0, "too_close_to_tell": 3}, "mean_difference": -0.002, "mean_absolute_difference_as_percent_of_the_mean_size": 6.0, "mean_absolute_difference_in_changes_between_members_as_percent_of_their_mean_size": 7.8}}}, {"quantity": "C 1s binding energy from the clean face's vacuum level, in eV", "methods_and_checks": ["Plane-wave PAW DFT in VASP 6.6.1, as the difference of total energies with and without a core hole, corrected on a surface for the hole's periodic images. Each functional takes the same structure, which r²SCAN+rVV10 in our DFT code relaxed, mostly from a learned potential's proposal. Each element's binding energies are tied to one measured line, so the functionals' agreement on their size shows little, and it's their changes between members that test them. The runs have a frozen core, and on our test molecules r²SCAN's 2p shifts of Al, Si, P and S were on average 6 to 7% larger than all-electron PySCF's, by up to 0.6 eV, and some metals' were off by as large a share or more. A small shift whose initial- and final-state parts nearly cancel can be off by a larger one. A member with unlike atoms of an element gives the sort that its note names. Unless the quantity names an element, that atom can be of another element from one member to the next, as the one that binds comes first. Outside metals each face has its own zero, its vacuum level, so a change of binding energy between faces includes that of their potentials, and spectra wouldn't show it as it stands. Members can differ in their site and coverage, and their own records have the known errors."], "members": [{"member": "AlMe2Cl", "note": "1s of C in CH3, bonded to 3 H, and to Si of the surface; its sort is unchecked against measurements", "r²SCAN": 289.38, "HSE06": 289.39, "PBEsol": 289.45}, {"member": "AlMe3", "note": "1s of C in CH3, bonded to 3 H, and to Si of the surface; its sort is unchecked against measurements", "r²SCAN": 289.43, "HSE06": 289.44, "PBEsol": 289.49}, {"member": "AlMe2(OiPr)", "note": "1s of C in CH3, bonded to 3 H, and to Si of the surface; its own record has a doubt; its sort is unchecked against measurements", "r²SCAN": 289.5, "HSE06": 289.51, "PBEsol": 289.56}, {"member": "AlEt3", "note": "1s of C in C2H5, bonded to 2 H and C, and to Si of the surface; its sort is unchecked against measurements", "r²SCAN": 289.68, "HSE06": 289.71, "PBEsol": 289.78}], "agreement": {"margin": 0.1, "all methods": {"on_each_member's_sign": {"agree": 4, "disagree": 0}, "on_each_pair's_order": {"agree": 4, "disagree": 0, "too_close_to_tell": 2}}, "HSE06 against r²SCAN": {"on_each_member's_sign": {"agree": 4, "disagree": 0}, "on_each_pair's_order": {"agree": 4, "disagree": 0, "too_close_to_tell": 2}, "mean_difference": 0.015, "mean_absolute_difference_as_percent_of_the_mean_size": 0.0, "mean_absolute_difference_in_changes_between_members_as_percent_of_their_mean_size": 6.2}, "PBEsol against r²SCAN": {"on_each_member's_sign": {"agree": 4, "disagree": 0}, "on_each_pair's_order": {"agree": 4, "disagree": 0, "too_close_to_tell": 2}, "mean_difference": 0.0725, "mean_absolute_difference_as_percent_of_the_mean_size": 0.0, "mean_absolute_difference_in_changes_between_members_as_percent_of_their_mean_size": 13.4}}}]}